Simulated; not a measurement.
{"formula": "CsAgPaTe3", "space_group": "P2_1/m", "property": "effective masses", "method": {"name": "r²SCAN+rVV10 without spin–orbit coupling or phonons, as the bare bands' conductivity masses, averaged over each edge's carriers at 300 K", "program": "The DFT code and BoltzTraP2 26.3.1"}, "notes": ["A carrier's mass is the harmonic mean over directions.", "The distance to the next band is the least at one k-point, among the states within 0.1 eV of the edge.", "The masses are averaged over magnetic domains.", "The moments are held in their order, which a real crystal may have lost at 300 K. Another order, even of nearly the same energy, can halve or double a heavy mass.", "Values are capped at 50 mₑ. A heavier mass is only rough, and the interpolation's noise can make it far too light.", "In reality an actinide's 5f bands are much changed by spin–orbit coupling and by correlation, which are left out, so the figures for any edge that is made of them are only a rough guide.", "The remaining notes are on the crystal's structure and ground state.", "Few compounds of Pa have been made, so a missing competing phase is likelier than usual.", "A partly filled 5f shell has several states in r²SCAN, and a calculation can end in one that is up to 0.1 eV per atom above the lowest, with another gap and another ranking of the magnetic orders.", "With moments on an open 5f shell, the gap in r²SCAN+rVV10 was typically one to two thirds of HSE06's in our tests, both without spin–orbit coupling, which may narrow them.", "With spin–orbit coupling a gap in r²SCAN+rVV10 is usually too narrow, so it needn't be nearer the real one than the gap without.", "r²SCAN+rVV10 can choose the wrong magnetic order, or give one to a crystal that really has none."], "caution": "Some of these results are doubtful; see the notes after them.", "values": {"electron_mass_mₑ": 28, "electron_masses_by_direction_mₑ": {"along b": 12, "at 6° from the normal to the bc plane": "over 50", "at 6° from c": "over 50"}, "electron_density_of_states_mass_mₑ": 11, "effective_density_of_conduction_states_at_300_K_per_cm3": 8.7e+20, "distance_to_the_next_conduction_band_of_its_spin_eV": 0.04, "hole_mass_mₑ": "over 50", "hole_masses_by_direction_mₑ": {"along [101]": 35, "along b": "over 50", "at 4° from [10−1]": "over 50"}, "hole_density_of_states_mass_mₑ": 17, "effective_density_of_valence_states_at_300_K_per_cm3": 1.8e+21, "distance_to_the_next_valence_band_of_its_spin_eV": 0.03}, "structure": {"cell": {"a": 9.955, "b": 4.533, "c": 10.777, "beta": 111.01}, "sites": [["Cs", "2e", 0.2225, 0.25, 0.2607], ["Ag", "2e", 0.0797, 0.25, 0.5929], ["Pa", "2e", 0.6888, 0.25, 0.1589], ["Te", "2e", 0.112, 0.25, 0.8668], ["Te", "2e", 0.5318, 0.25, 0.8486], ["Te", "2e", 0.771, 0.25, 0.4558]], "relaxed_in": "r²SCAN+rVV10", "starting_structure": "a calculated one from the Alexandria database"}, "ground_state": {"method": "r²SCAN+rVV10", "program": "dft", "energy_above_hull_meV_per_atom": 3, "magnetic_order": "antiferromagnetic"}, "notes_on_the_results": {"notes": ["Electrons: 12.3 mₑ along b, 53 at 6° from the normal to the bc plane and 170 at 6° from c, with a harmonic mean of 28.3. Their density-of-states mass, with all bands and valleys, is 10.6 mₑ. At the edge's own wavevector, the next band of its spin lies 0.11 eV higher. Among the states within 0.1 eV of the edge, that vertical distance falls to about 0.04 eV.", "Holes: 35.0 mₑ along [101], 230 along b and 1300 at 4° from [10−1], with a harmonic mean of 89. Their density-of-states mass, with all bands and valleys, is 17.2 mₑ. At the edge's own wavevector, the next band of its spin lies 0.06 eV lower. Among the states within 0.1 eV of the edge, that vertical distance falls to about 0.03 eV.", "The gap of these bands, 0.72 eV, is well under HSE06's, 1.48, so their edges may be other states than the real ones, or have other shapes.", "The magnetic cell is twice as large as the crystal's primitive cell. That folds the bands, so the next band can be the same one, brought from another wavevector.", "The remaining notes are on the crystal's structure and ground state.", "The ground state's moments on protactinium are the spins alone, without the orbital moments that spin–orbit coupling brings. The real moments on protactinium, and their order, may be quite different, or they may vanish.", "The ground state's band edges weren't searched for again with spin–orbit coupling, so its gap with that may be too wide."], "on_the_method": {"known_error": "We have no test on magnets or on bands as narrow as its electrons' and holes', whose masses depend strongly on the functional, and whose real carriers often hop as small polarons."}}, "run_times": {"this_property": ["r²SCAN+rVV10 single point with band energies, 5 runs (24 atoms, 48 k-points, spin-polarised): from 2.2 min (bands at 37 k-points) to 12 min (bands at 320 k-points) on 16 vCPUs (Intel Xeon), summing to 34 min.", "BoltzTraP2, band interpolation and Boltzmann transport (24 atoms, 22 bands, 239 irreducible k-points): 6 s on 4 vCPUs (AMD EPYC).", "Together these used 9.0 vCPU-hours."]}}